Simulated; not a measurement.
{"formula": "Ba3InS4Cl", "space_group": "I4/mcm", "property": "an insulator's quasiparticle gap, as photoemission measures it", "method": {"name": "a repeat of G₀W₀, starting from the crystal as relaxed in r²SCAN+rVV10", "program": "VASP 6.6.1", "settings": {"start": "r²SCAN"}, "as_run": ["G₀W₀ was repeated only on a coarser k-mesh and with the smaller bases, with no estimate of the repeat's own error. The corrections for finer meshes and for the largest basis are our DFT code's in both results, and are unchecked."], "by_quantity": ["band gap, least direct gap: G₀W₀ from r²SCAN"], "the_first_calculation_in_general": "One step of many-body perturbation theory corrects a starting functional's band edges for screened exchange and correlation. Excitons, phonons and spin–orbit coupling, which usually lower absorption edges, are left out. Started from r²SCAN it averaged 0.1 eV above 24 simple solids' measured gaps, and started from HSE06 0.3, scattering by 0.2. From r²SCAN, shallow filled d levels left gaps too narrow, by 1.4 eV in CuCl and 0.5 in ZnO, probably partly because our basis is incomplete. Our DFT code calculates the quasiparticle levels. Our own scripts extrapolate them in plane waves and k-points, interpolate the corrections onto the crystal's denser bands, and for heavy atoms may estimate spin–orbit coupling from its effect in r²SCAN."}, "notes": ["VASP repeated G₀W₀ from r²SCAN on the ground state's structure, with its own PAW files, on 1 k-point. A band edge lies off that mesh, so the two codes are taken to differ there as they do on it. VASP also repeated the runs that extrapolate the basis, up to a cutoff of 165 eV in the screening, on a coarse mesh. The corrections for finer meshes and higher cutoffs are our DFT code's."], "caution": "Some of these results are doubtful; see the notes after them.", "structure": {"cell": {"a": 8.335, "c": 14.435}, "sites": [["Ba", "4a", 0, 0, 0.25], ["Ba", "8h", 0.1533, 0.6533, 0], ["In", "4b", 0, 0.5, 0.25], ["S", "16l", 0.1597, 0.6597, 0.3574], ["Cl", "4c", 0, 0, 0]], "relaxed_in": "r²SCAN+rVV10", "starting_structure": "a measured one from the Crystallography Open Database"}, "values": {"band_gap_by_G₀W₀_from_r²SCAN_in_eV": 4.55, "least_direct_gap_by_G₀W₀_from_r²SCAN_in_eV": 4.68, "excess_of_the_least_direct_gap_over_the_band_gap_by_G₀W₀_from_r²SCAN_in_eV": 0.13}, "notes_on_the_results": {"notes": ["Band gap by G₀W₀: 4.55 eV with VASP's runs in place of those of our DFT code, against 4.52 from our DFT code alone. The least direct gap is 4.68 eV, against 4.66.", "G₀W₀ was repeated only on a coarser k-mesh and with the smaller bases, with no estimate of the repeat's own error. The corrections for finer meshes and for the largest basis are our DFT code's in both results, and are unchecked."]}, "run_times": {"this_calculation": ["VASP, G₀W₀@r²SCAN quasiparticle energies with their ground state, 2 runs (18 atoms, 1 k-point): 7.7 min (1,312 bands, 105 eV screening cutoff) and 9.2 min (1,216 bands, 100 eV screening cutoff) on 16 vCPUs (AMD EPYC).", "VASP, G₀W₀@r²SCAN quasiparticle energies with their ground state (18 atoms, 1 k-point, 2,520 bands, 165 eV screening cutoff): 17 min on 60 vCPUs (Intel Xeon).", "Together these used 21 vCPU-hours."]}}